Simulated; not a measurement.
{"formula": "BaIn2As2", "space_group": "R-3m", "property": "relaxed structure and formation energy", "method": {"name": "r²SCAN+rVV10", "program": "dft"}, "notes": ["A learned potential took the relaxation's first steps, and DFT finished it. No distortion of lower symmetry was looked for, except any that an order of spins or orbitals brings, so the crystal may be unstable against one.", "The hull is built from a list of measured and predicted phases of these elements, in the same method. Most of those were relaxed by a learned potential and then loosely by DFT, which in a few left the potential's cell as it was.", "The formation energy is relative to bcc Ba, fcc In and grey As."], "caution": "Some of these results are doubtful; see the notes after them.", "structure": {"cell": {"a": 4.31, "c": 27.83}, "sites": [["Ba", "3a", 0, 0, 0], ["In", "6c", 0, 0, 0.4501], ["As", "6c", 0, 0, 0.2568]], "relaxed_in": "r²SCAN+rVV10", "before_relaxation": {"source": "a calculated one from the Alexandria database", "space_group": "R-3m", "cell": {"a": 4.391, "c": 28.121}, "sites": [["Ba", "3a", 0, 0, 0], ["In", "6c", 0, 0, 0.4498], ["As", "6c", 0, 0, 0.2569]]}}, "values": {"formation_energy_eV_per_atom": -0.799, "energy_above_hull_meV_per_atom": 6, "cohesive_energy_eV_per_atom": 3.53, "band_gap_eV": 0.0, "states_at_fermi_level_per_eV_per_atom": 0.002, "unenhanced_sommerfeld_coefficient_mJ_per_K2_per_mol_of_atoms": 0.004, "density_g_per_cm3": 5.75, "volume_Å3_per_atom": 29.85, "magnetic_order": "none", "dimensions_of_bonding": 3, "is_polar": false, "nearest_neighbours_Å": {"In–As": 2.73, "Ba–As": 3.28}, "neighbours": {"Ba": "6 As at 3.28 Å [BaAs₆ octahedron, angles 82 to 98°]", "In": "3 As at 2.73 Å and 1 In at 2.78 Å [InAs₃, with angles of 104°]", "As": "3 In at 2.73 Å and 3 Ba at 3.28 Å"}, "lowest_mixture_of_other_formulas": [{"formula": "Ba2In5As5", "space_group": "Pnma", "share_of_atoms": 0.8, "formation_energy_eV_per_atom": -0.736, "structure_is_from": "the Materials Project"}, {"formula": "BaInAs", "space_group": "Pnma", "share_of_atoms": 0.2, "formation_energy_eV_per_atom": -1.016, "structure_is_from": "OQMD"}], "energy_above_that_mixture_meV_per_atom": -6}, "notes_on_the_results": {"notes": ["The states at the Fermi level are averaged over about 0.1 eV. The mesh of k-points doesn't resolve so few, so they and the Sommerfeld coefficient are only rough.", "Through its 6 As, Ba shares edges with 6 Ba and 6 In, and corners with 6 In. Through its 3 As, In shares edges with 3 Ba, and corners with 3 Ba and 6 In (In–As–In 104°).", "The crystal lies 6 meV per atom above another structure of this formula, one built by analogy with a form of BaIn₂P₂, in space group P2_1/m. That structure has a formation energy of −0.805 eV per atom and 29.2 Å³ per atom, and is listed with 20 atoms in its primitive cell. On its own mesh of k-points, that structure's gap is 0.6 eV in r²SCAN+rVV10 (a full calculation, which looks between those k-points, may find it up to 1 eV narrower, or closed).", "No moments survive from a start with parallel spins.", "Any gap is under 0.05 eV, as the valence and conduction bands touch or nearly do. They are at most 0.01 eV apart.", "Its bands, in r²SCAN+rVV10, touch or overlap only slightly, and that functional can close a real gap."], "on_the_method": {"known_error": "On compounds with a large volume per atom in our tests, it missed measured formation enthalpies by 0.06 eV per atom and volumes by 1.7% on average. Its competing phases and elements may have used any of our builds. Put on one zero, their energies agreed within 0.13 meV per atom in nine of ten, but about one magnetic run in fifty ended in another state."}}, "run_times": {"relaxation_and_ground_state": ["The learned potential PET-MAD, first guess at the structure, which DFT may not use (5 atoms): 13 s on 4 vCPUs (AMD EPYC).", "r²SCAN+rVV10 single point, 2 runs (5 atoms): 7 s (64 k-points, spin-polarised) and 8 s (338 k-points) on 4 vCPUs (AMD EPYC).", "r²SCAN+rVV10 relaxation (5 atoms, 64 k-points, 5 steps): 8 s on 4 vCPUs (AMD EPYC).", "r²SCAN+rVV10 single point with band energies, 4 runs (5 atoms, 196 k-points): from 6 s (bands at 3 k-points) to 13 s (bands at 88 k-points) on 4 vCPUs (AMD EPYC), summing to 37 s.", "r²SCAN+rVV10 single point with band energies (5 atoms, 196 k-points, bands at 541 k-points): 10 s on 16 vCPUs (AMD EPYC).", "Together these used 7.5 vCPU-minutes."]}}